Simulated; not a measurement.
{"formula": "Cs2RbBAs2", "space_group": "C2/c", "property": "refractive index and optical absorption", "method": {"name": "r²SCAN+rVV10 by independent particles, moved to HSE06's gap, without excitons, local fields, phonons or spin–orbit coupling", "program": "dft", "known_error": "In our tests on 54 crystals with direct gaps over 1.2 eV, it missed the refractive index measured below the gap by 3% on average, while Abbe numbers were about a quarter too high, and absorption near the edge was often only half the measured."}, "notes": ["Local fields, which are strong in a molecule or a molecular ion, would lower the index most along its bonds, and can halve the birefringence.", "The onsets share the error of HSE06's gap. In our tests on 150 semiconductors to which it gave 1 to 4 eV, HSE06 missed the measured gap by 0.3 eV on average, and was up to about 1 eV too narrow in ionic ones.", "Coordinates of k are in the reciprocal axes of the conventional cell.", "The remaining notes are on the crystal's structure and ground state.", "The gap in r²SCAN+rVV10 is typically 20 to 30% too narrow, by our tests."], "structure": {"cell": {"a": 9.725, "b": 9.861, "c": 9.864, "beta": 110.8}, "sites": [["Cs", "8f", 0.1985, 0.052, 0.4824], ["Rb", "4e", 0, 0.648, 0.25], ["B", "4e", 0, 0.2921, 0.25], ["As", "8f", 0.1249, 0.2888, 0.1433]], "relaxed_in": "r²SCAN+rVV10", "starting_structure": "a calculated one, made by putting other elements into a structure from the Materials Project or the Crystallography Open Database and relaxing it with the learned potential PET-OMat"}, "values": {"refractive_index_at_long_wavelengths": 2.23, "electronic_permittivity": 4.98, "refractive_index_at_589_nm": 2.58, "refractive_index_at_589_nm_by_polarisation": {"at 52° from c": 2.16, "along b": 2.16, "at 31° from a": 3.26}, "birefringence_at_long_wavelengths": 0.585, "birefringence_at_589_nm": 1.095, "abbe_number": null, "onset_of_direct_absorption_at_1_per_μm_eV": 2.3, "onset_above_band_gap_eV": 0.16, "onset_of_direct_absorption_at_10_per_μm_eV": 2.57, "direct_absorption_at_589_nm_per_μm": 0, "efficiency_of_an_ideal_solar_cell_0.5_μm_thick_by_direct_absorption_percent": 15.3}, "ground_state": {"method": "r²SCAN+rVV10", "program": "dft", "energy_above_hull_meV_per_atom": 9, "magnetic_order": "none"}, "notes_on_the_results": {"notes": ["Every transition is moved up by 0.40 eV, which makes the least direct gap 2.24 eV, as in HSE06. The band gap in HSE06 is 2.14 eV, and without phonons nothing is absorbed between the two.", "The transition across r²SCAN+rVV10's least direct gap, at a point near k = (0.64, 0.02, −0.43), is forbidden or nearly so: its Kane energy 2|p|²/m is under 0.01 eV. The first transition at that point whose mean Kane energy is 1 eV or more lies 0.13 eV higher.", "Some polarisation reaches 1 per μm at 2.28 eV, and at 2.72 eV all of them do, a spread of 0.43 eV. The first polarisation lies at 35° from a and the last at 52° from c, 87° apart.", "Up to 9 eV, the mean ε₂, smoothed by 0.1 eV, has peaks of 5.9 at 3.5 eV, 4.8 at 4.6 eV and 3.9 at 6.0 eV.", "The mean index rises by 0.4270 from 656 to 486 nm, for an Abbe number of 3.7, which doesn't count, since the crystal absorbs at or near those wavelengths.", "Sunlight (AM1.5G) offers 11.7 mA/cm² above the band gap of 2.14 eV, of which a film 500 nm thick on a mirror, with no reflection at its front, absorbs 9.1 by direct transitions. With only the radiative loss of a perfect absorber with that gap, a film's efficiency would be 15.3%."]}, "run_times": {"this_property": ["HSE06 single point with band energies (12 atoms, 30 k-points, bands at 8 k-points): 25 s on 16 vCPUs (AMD EPYC).", "r²SCAN+rVV10 single point with independent-particle optics (12 atoms, 45 k-points, 135 bands, k·p interpolation between the k-points): 77 s on 4 vCPUs (Intel Xeon).", "r²SCAN+rVV10 single point with independent-particle optics (12 atoms, 45 k-points, 1 k-point for the optics, 26 empty bands): 46 s on 4 vCPUs (Intel Xeon).", "Together these used 15 vCPU-minutes."]}}